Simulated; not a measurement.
{"formula": "Cs5Cr2S6", "space_group": "P1", "property": "magnetic ground state among collinear orders", "method": {"name": "r²SCAN+rVV10", "program": "dft", "known_error": "On insulators without a U in our tests, it told rightly whether a magnet has a net moment or is an antiferromagnet in 124 of 135, missed measured ordered moments by 0.4 μB on average, and gave an order to 9 of 22 that really have none. Its competing phases and elements may have used any of our builds. Put on one zero, their energies agreed within 0.13 meV per atom in nine of ten, but about one magnetic run in fifty ended in another state."}, "notes": ["The moments are spins alone, and a site's is that within a sphere whose radius is about 0.4 of its atom's shortest bond.", "A label such as Cr1 counts that element's sites, in the structure's order."], "caution": "Some of these results are doubtful; see the notes after them.", "values": {"magnetic_order": "ferrimagnetic", "kind_of_order_is_decided_in_this_method": true, "net_moment_μB_per_formula_unit": 2.0, "magnetisation_T": 0.053, "site_moments_μB": {"Cr1": 2.38, "Cr2": 2.06, "Cr3": 1.58, "Cr4": -2.39, "S4": -0.04, "S3": -0.04, "S1": 0.04, "S8": -0.03, "S12": -0.03, "S6": -0.07, "S2": -0.05}, "list_of_orders": [{"order": "parallel spins", "energy_meV_per_magnetic_atom": 0}, {"order": "spins opposed in none of the Cr–Cr pairs at 3.07 Å, none at 6.24 Å, all at 7.52 Å and all at 7.63 Å", "energy_meV_per_magnetic_atom": 1.1}, {"order": "spins opposed in none of the Cr–Cr pairs at 3.07 Å, all at 6.24 Å, half at 7.52 Å and half at 7.63 Å", "energy_meV_per_magnetic_atom": 1.2}, {"order": "spins opposed in none of the Cr–Cr pairs at 3.07 Å, none at 6.24 Å, all at 7.52 Å and none at 7.63 Å", "energy_meV_per_magnetic_atom": 2.5}, {"order": "the ground state's order (spins opposed in half of the Cr–Cr pairs at 3.07 Å, half at 6.24 Å, half at 7.52 Å and half at 7.63 Å)", "energy_meV_per_magnetic_atom": 31}, {"order": "spins opposed in all of the Cr–Cr pairs at 3.07 Å, all at 6.24 Å, none at 7.52 Å and all at 7.63 Å", "energy_meV_per_magnetic_atom": 43}]}, "structure": {"cell": {"a": 7.005, "b": 7.702, "c": 18.553, "alpha": 100.24, "beta": 90.03, "gamma": 117}, "sites": [["Cs", "1a", 0, 0, 0], ["Cs", "1a", 0.0098, 0.5789, 0.3006], ["Cs", "1a", 0.1261, 0.5787, 0.802], ["Cs", "1a", 0.3391, 0.2568, 0.2002], ["Cs", "1a", 0.4136, 0.8143, 0.0179], ["Cs", "1a", 0.4751, 0.2568, 0.7008], ["Cs", "1a", 0.5526, 0.0012, 0.4989], ["Cs", "1a", 0.7461, 0.9666, 0.2738], ["Cs", "1a", 0.7789, 0.9653, 0.7751], ["Cs", "1a", 0.9554, 0.8177, 0.5143], ["Cr", "1a", 0.1756, 0.4584, 0.5777], ["Cr", "1a", 0.3278, 0.3644, 0.4262], ["Cr", "1a", 0.5932, 0.3605, 0.9259], ["Cr", "1a", 0.8318, 0.4538, 0.0734], ["S", "1a", 0.0217, 0.7523, 0.1434], ["S", "1a", 0.0248, 0.3774, 0.4549], ["S", "1a", 0.2605, 0.0737, 0.3643], ["S", "1a", 0.282, 0.7581, 0.6444], ["S", "1a", 0.3692, 0.0723, 0.8652], ["S", "1a", 0.4701, 0.4286, 0.5429], ["S", "1a", 0.5034, 0.4196, 0.0389], ["S", "1a", 0.5215, 0.597, 0.3668], ["S", "1a", 0.6285, 0.5918, 0.8677], ["S", "1a", 0.8071, 0.2313, 0.1404], ["S", "1a", 0.9072, 0.3735, 0.9514], ["S", "1a", 0.978, 0.2302, 0.6412]], "relaxed_in": "r²SCAN+rVV10", "starting_structure": "a calculated one from the Alexandria database"}, "ground_state": {"method": "r²SCAN+rVV10", "program": "dft", "energy_above_hull_meV_per_atom": 36}, "notes_on_the_results": {"notes": ["By their coarse meshes of k-points, the list's energies can be several meV off.", "The crystal's relaxation moved far from the starting structure.", "The crystal's relaxation began in space group C2/c with 26 atoms in the primitive cell, and didn't keep that symmetry.", "Spins are opposed in all of the Cr3–Cr4 pairs at 3.00 Å and in none of the Cr1–Cr2 pairs at 3.09 Å.", "This is the lowest state found from 19 collinear starts. The list's distances and energies, per Cr, are from rougher runs with fewer k-points, on the structure relaxed from parallel spins. With the two compared states relaxed and with the full k-points, this state lies 5.6 meV per Cr below parallel spins. The list leaves out further states, from +2.8 up.", "This order ends lower than in the list, after a relaxation that shifts atoms by up to 0.47 Å.", "Calculated moments can open a gap as narrow as this crystal's in one that is really a metal, as r²SCAN's do in TaSe₂, though a real gap may also be wider."]}}